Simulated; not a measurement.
{"step": "MoOCl2* → MoCl2* + O*", "face": "Mo₅Si₃(110)", "about": "Part of a network of reactions for the thermal atomic layer deposition of Mo5Si3 on itself. The slab was cut from the crystal at rev-vdW-DF2's lattice (a = 9.661, c = 4.905 Å), and is 6.8 Å thick, with its lowest 39% of atoms held and Si outermost. In rev-vdW-DF2 it had the lowest surface energy of 18 endings of 3 low-index faces that aren't polar, each in its smallest cell, at chemical potentials midway between those of the film's equilibria with its two neighbouring solids. In rev-vdW-DF2's tests of this slab with Cl, CO and an adatom, a finer k-mesh than the energies' moved an energy of adsorption by up to 0.01 eV (0.7%), a wider cell (where the site was the same) by 0.010 eV (0.5%), and more held layers by 0.11 eV (5.8%), where the percentages are of those energies' mean size.", "method": "Plane-wave PAW DFT in our DFT code. rev-vdW-DF2 made the structures and vibrations, from starts that learned potentials proposed, and r²SCAN+rVV10, optB88-vdW and RPBE are single points on those structures. optB88-vdW is close kin to rev-vdW-DF2, so their agreement shows little, and RPBE has no dispersion, so it binds large fragments too weakly. A star marks what is adsorbed. Each fragment is alone in its cell on a clean face, where a film that grows is crowded and rough. Energies are electronic, with no zero-point energy unless they say so. The slab is Mo30Si24, with its lowest 21 atoms held, in a cell of 1.01 nm² by 22.5 Å, with a dipole correction. Its k-mesh is 2×2 shifted for structures and 3×3 for energies, which are extrapolated from a Gaussian smearing of 0.2 eV. Each energy had a search for lower electronic states. rev-vdW-DF2's also tested for a magnet, and the other methods have spin only where it found one. Wavenumbers are with the slab held still, so by the reduced mass the stretch of a bond to one of its atoms is too low, by up to about half where that atom is much the lighter. Reactants and products are each at their lowest found, and apart, from runs that aren't among those timed here. Atoms count as bonded within 1.22 times the sum of their covalent radii plus 0.1 Å, and hollows of different stacking aren't told apart.", "search": "The learned potential PET-MAD began 18 scans and 40 guesses with the bonds half made, and refined the lowest, which it also tried at 24 other places. Another learned potential climbed from 32 copies of the lowest tops. DFT tried 3 of the lowest paths, and a lower one may exist. Moves between sites and conformers are taken to be faster than the step. One calculator jumped between all these structures, which is the likely cause of any warning on its trajectory's energy.", "known_errors": ["Against 15 barriers of small molecules on Ru, Rh, Ir and NiAl, derived from measurements (three are those of functionals that match molecular beams, one of them RPBE), the mean absolute error was 0.41 eV (46% of the mean size) in rev-vdW-DF2, 0.50 (55%) in r²SCAN+rVV10, 0.35 (39%) in optB88-vdW and 0.16 (18%) in RPBE. On average rev-vdW-DF2 put the 7 from the gas 0.56 eV (77%) too low, the 5 splittings on the surface 0.29 eV (31%) too low and the 3 recombinations 0.28 eV (22%) too high. In rev-vdW-DF2, 29 differences between them of over 0.2 eV (0.87 on average) were 58% off, and 86% had the right sign. So rev-vdW-DF2 missed our pass mark (0.2 eV and 25%, with differences under 50% off and 85% right in sign). RPBE met it. Trends between faces are barely tested. No measured case had a halogen, a precursor or a large ligand, or was on Mo or a silicide.", "In all 26 whole reactions that were checked against tabulated enthalpies (of metal halides, carbonyls and RuO₄), all four methods put the way from the gaseous precursor to the film too far uphill, by a mean 1.6 to 1.9 eV a molecule (47% to 57% of the mean size). Their spread doesn't show this error, and how it's shared among the steps is unknown.", "A random 162 steps were searched again on PET-MAD alone, about three times as hard and from another seed. In rev-vdW-DF2 its top was over 0.1 eV lower (about 14% of a typical barrier) in 24, and that much higher in 11. Only 10 of the lower ones were converged saddles that lead to the products, and those were at most 0.5 eV lower.", "As a test of the program alone, VASP made r²SCAN+rVV10 single points on the same structures for 1099 steps of smaller fragments without spin. Its barriers differed from our DFT code's by a mean 0.004 eV (0.6% of their mean size), and by at most 0.03."], "outcome": "The top is a saddle that was converged on DFT's forces, with a negative curvature along its mode. DFT relaxations from its two sides gave the structures before and after it. Those could stop at 0.05 eV/Å, so either may be a shelf and no true minimum.", "top_above_the_reactants_eV": {"rev-vdW-DF2": 0.82, "r²SCAN+rVV10": 0.83, "optB88-vdW": 0.81, "RPBE": 0.83, "range": "0.02 eV, 2% of their mean size (0.02 eV without RPBE)"}, "reaction_energy_eV": {"rev-vdW-DF2": -0.67, "r²SCAN+rVV10": -0.74, "optB88-vdW": -0.68, "RPBE": -0.61, "range": "0.13 eV, 19% of their mean size (0.07 eV without RPBE)", "signs": "agree"}, "rates": {"about": "By transition-state theory, at kT/h over the highest in free energy of the top and the two sides, with no tunnelling, diffusion or count of equivalent paths. Where two fragments meet, a constant is per site, and is to be multiplied by both coverages. The adsorbate's atoms vibrate harmonically on a rigid slab, with imaginary modes and those under 50 cm⁻¹ raised to that, which understates the entropy of what is loosely bound.", "°C": [200, 300, 400], "forward": {"rev-vdW-DF2_zero_point_change_to_the_top_eV": -0.04, "rev-vdW-DF2_prefactor_over_the_top_at_300_°C_per_s": "1.1e+13", "log10_rate_constant_per_s": {"rev-vdW-DF2": [4.7, 6.2, 7.2], "r²SCAN+rVV10": [4.5, 6.1, 7.1], "optB88-vdW": [4.8, 6.3, 7.3], "RPBE": [4.5, 6.0, 7.1], "range": [0.3, 0.3, 0.2], "range_without_RPBE": [0.3, 0.2, 0.2]}}, "backward": {"rev-vdW-DF2_zero_point_change_to_the_top_eV": -0.03, "rev-vdW-DF2_prefactor_over_the_top_at_300_°C_per_s": "1.3e+13", "log10_rate_constant_per_s": {"rev-vdW-DF2": [-2.5, 0.3, 2.2], "r²SCAN+rVV10": [-3.4, -0.5, 1.6], "optB88-vdW": [-2.5, 0.3, 2.2], "RPBE": [-2.0, 0.7, 2.6], "range": [1.4, 1.2, 1.0], "range_without_RPBE": [0.9, 0.8, 0.6]}}}, "in_rev-vdW-DF2": {"apart": {"MoOCl2*": "Mo to 3 Mo and 3 Si; Cl to 2 Mo (×2); O to 1 Si", "MoCl2*": "Mo to 3 Mo and 3 Si; Cl to 2 Mo (×2)", "O*": "O to 2 Mo and 1 Si"}, "along_the_path": {"before": {"eV_against_the_top_on_the_structures_mesh": -0.8, "parting_Mo1–O4_Å": 1.96, "bonded": "Mo to 3 Mo and 3 Si; Cl to 2 Mo (×2); O to 1 Si"}, "top": {"eV_against_the_top_on_the_structures_mesh": 0.0, "parting_Mo1–O4_Å": 2.44, "bonded": "Mo to 3 Mo and 3 Si; Cl to 2 Mo (×2); O to 2 Si"}, "after": {"eV_against_the_top_on_the_structures_mesh": -0.98, "parting_Mo1–O4_Å": 3.53, "bonded": "Mo to 3 Mo and 3 Si; Cl to 2 Mo (×2); O to 2 Si"}}, "at_the_top": {"bonds_to_the_slab_Å": {"Mo1–Si(s)": [2.4, 2.54, 2.54], "Mo1–Mo(s)": [2.86, 2.88, 3.11], "Cl2–Mo(s)": [2.5, 2.72], "Cl3–Mo(s)": [2.54, 2.61], "O4–Si(s)": [1.68, 2.01]}, "own_bonds_Å": {"Mo1–Cl2": 2.55, "Mo1–Cl3": 2.57, "Mo1–O4": 2.44}, "bader_charge_e": -2.05, "bader_charges_e": {"Mo1": 0.54, "Cl2": -0.56, "Cl3": -0.56, "O4": -1.47}, "work_function_eV": {"clean": 4.92, "with_it": 4.73}, "d_band_centre_of_the_bonded_atoms_when_clean_eV": -0.34, "largest_move_of_a_slab_atom_Å": 0.36, "wavenumbers_cm-1": "246i 109 125 137 159 177 188 201 220 233 240 635", "structure_Å": "Mo1 0.00 0.00 0.69; Cl2 -2.44 0.46 1.25; Cl3 0.49 -2.47 1.23; O4 2.37 -0.04 1.25; Mo(s) 0.53 0.81 -2.00; Si(s) -1.19 -1.03 -1.12; Mo(s) -2.08 1.69 -0.90; Mo(s) 1.50 -1.79 -1.00; Si(s) 2.21 1.02 -0.03; Si(s) 0.32 2.45 0.12; Mo(s) -3.94 -0.28 -0.89; Mo(s) -0.31 -3.68 -0.94; Si(s) 3.75 -0.93 0.08"}}, "run_times": ["a search for a fragment's poses with the learned potential PET-MAD (58 atoms): 448 s on 16 vCPUs (Intel Xeon).", "a search for a step's saddles with the learned potential PET-MAD (58 atoms): 634 s on 16 vCPUs (Intel Xeon).", "rev-vdW-DF2 search for a saddle and its ends in our DFT code, with the learned potential PET-MAD choosing the steps (58 atoms): 752 s on 16 vCPUs (AMD EPYC).", "rev-vdW-DF2 relaxation of a slab in our DFT code (54 atoms): 20 s on 16 vCPUs (AMD EPYC).", "rev-vdW-DF2 single point on a slab in our DFT code, with a search for lower electronic states, 3 runs (54 to 58 atoms): 14 to 202 s each on 16 vCPUs (AMD EPYC, Intel Xeon).", "r²SCAN+rVV10 single point on a slab in our DFT code, with a search for lower electronic states, 2 runs (54 to 58 atoms): 105 to 183 s each on 16 vCPUs (Intel Xeon).", "optB88-vdW single point on a slab in our DFT code, with a search for lower electronic states, 2 runs (54 to 58 atoms): 19 to 31 s each on 16 vCPUs (AMD EPYC).", "RPBE single point on a slab in our DFT code, with a search for lower electronic states, 2 runs (54 to 58 atoms): 16 to 29 s each on 16 vCPUs (AMD EPYC).", "searches for saddles and their ends with a learned potential, and not DFT (58 atoms): 25 s on one shared H100.", "rev-vdW-DF2 force constants of an adsorbate by finite differences in our DFT code (58 atoms): 429 s on 16 vCPUs (Intel Xeon)."]}